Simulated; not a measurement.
{"material": "amorphous Si₅₁Al₄₉ oxynitride with 31% N", "nominal_atomic_percent": {"Al": 19.45, "N": 18.7, "O": 41.61, "Si": 20.24}, "how_its_cells_were_made": "The learned potential PET-MAD-S 1.6 cooled 6 melts of about 100 atoms (starting temperature 3700 to 4300 K) at 82 to 94 K/ps, with its pressure corrected to DFT's, to 45% of their starting temperature, and then to 300 K in a few ps. VASP, in r²SCAN+rVV10 without spin, then relaxed each glass's atoms and volume at 0 K. Springs kept the hot anions from pairing. So fast a quench leaves more disorder than a real glass has, and the composition may really crystallise or unmix.", "cell": "Number 2 of 6. One cell's values scatter about the glass's.", "atoms_in_the_cell": {"Al": 20, "N": 18, "O": 41, "Si": 19}, "structure": {"method": "A learned potential's quench, last relaxed in r²SCAN+rVV10 by our DFT code.", "cubic_cell_side_angstrom": 10.649, "positions_angstrom": {"Al": [[9.66, 1.73, 7.28], [1.09, 6.9, 7.95], [3.15, 3.07, 1.29], [2.59, 9.55, 4.48], [1.6, 3.61, 3.95], [0.89, 3.53, 6.72], [5.64, 4.67, 8.44], [6.08, 5.59, 5.98], [9.94, 8.53, 3.94], [6.17, 9.52, 10.57], [3.3, 6.23, 4.35], [6.51, 2.12, 9.99], [3.43, 5.74, 7.34], [9.14, 1.48, 10.56], [2.18, 0.51, 7.54], [8.37, 4.01, 8.33], [4.16, 7.28, 9.34], [4.44, 1.63, 3.61], [1.04, 8.66, 2.07], [2.55, 5.54, 10.45]], "N": [[6.6, 4.04, 9.84], [2.89, 7.5, 7.82], [5.62, 8.27, 9.39], [8.42, 2.1, 5.74], [4.71, 10.39, 0.62], [8.99, 10.62, 7.55], [9.72, 6.7, 3.77], [4.18, 5.21, 5.61], [7.75, 8.06, 7.37], [6.3, 1.35, 7.24], [4.75, 1.76, 9.5], [10.26, 7.84, 7.51], [0.87, 6.86, 1.71], [3.73, 10.58, 3.52], [5.5, 6.34, 7.57], [8.36, 2.11, 8.9], [6.85, 4.1, 6.94], [1.88, 4.12, 0.55]], "O": [[4.65, 3.86, 1.01], [3.55, 6.94, 0.37], [2.4, 3.27, 5.61], [9.92, 9.15, 2.21], [7.5, 9.11, 0.98], [8.56, 4.35, 4.2], [2.79, 1.49, 0.75], [3.03, 2.86, 3.13], [0.13, 3.04, 4.86], [9.24, 9.24, 5.29], [7.12, 3.97, 1.91], [9.04, 5.86, 6.22], [5.94, 6.15, 1.05], [2.44, 9.77, 6.31], [4.83, 8.37, 2.23], [9.65, 7.86, 10.64], [5.13, 2.62, 5.12], [2.69, 0.03, 9.14], [8.72, 2.13, 3.07], [10.27, 2.53, 0.62], [1.65, 5.52, 4.13], [5.08, 8.87, 6.81], [9.61, 10.49, 0.02], [0.84, 1.63, 7.21], [9.95, 5.14, 0.41], [3.31, 7.89, 5.06], [3.93, 6.02, 2.8], [6.88, 0.12, 9.51], [5.99, 1.76, 2.87], [9.97, 3.54, 7.52], [1.08, 8.89, 3.86], [3.6, 1.26, 6.89], [3.78, 5.4, 9.12], [7.54, 1.72, 0.78], [1.12, 6.48, 9.72], [8.7, 5.7, 8.73], [1.63, 5.21, 7.26], [4.38, 3.47, 7.5], [6.98, 6.33, 4.71], [2.45, 9.33, 1.5], [0.3, 4.27, 2.62]], "Si": [[4.62, 6.88, 1.66], [7.61, 0.66, 8.2], [9.16, 2.89, 4.46], [8.54, 5.88, 4.69], [3.51, 8.52, 6.63], [6.88, 2.56, 6.2], [4.75, 1.76, 7.86], [9.06, 9.19, 0.77], [3.66, 0.69, 10.31], [8.9, 6.77, 7.57], [10.61, 6.61, 0.28], [3.95, 9.77, 1.98], [6.1, 4.55, 0.77], [6.11, 7.95, 7.81], [9.12, 9.08, 6.9], [3.99, 3.55, 5.86], [0.39, 5.92, 3.05], [0.27, 3.92, 0.93], [7.32, 2.4, 2.26]]}}, "density": {"method": "The volume that VASP's r²SCAN+rVV10 gave after the learned potential's quench.", "known_error": "It was 4% from the measured density (root mean square) in 45 oxide glasses and dense films.", "g_per_cm3": 2.72}, "thermal_conductivity": {"method": "Calculated by the harmonic theory of Allen and Feldman, in r²SCAN+rVV10 without spin, by our plane-wave PAW DFT code. That relaxed the cell's atoms again at its volume, to 0.003 eV/Å, and found its force constants by perturbation theory, at 500 eV and Γ. They were interpolated to 4×4×4 wavevectors, with the long-ranged forces of the Born charges. A mode's diffusivity sums its couplings to the others by the heat flux, and we gave that sum's delta function a Gaussian's standard deviation of 1.6 meV, which is four spacings of the lower half of the modes. The modes have Bose–Einstein statistics, and the structure is frozen at every temperature. Anharmonicity, the long free paths of sound waves, any electrons' heat and a film's interfaces are left out.", "known_error": "It usually reads low, and it failed its check on films. For about 55 bulk oxide glasses at room temperature, it gave a median 0.8 of the measured value, and 0.65 to 1.1 for eight in ten. About a quarter of those were measured as diffusivities, which we multiplied by our own heat capacities. For 19 oxide and nitride films the median was 0.8 too, but that range was 0.5 to 1.6, and it predicted the changes between one laboratory's films no better than assuming none. In–Zn and In–Ga–Zn oxides read 0.45 to 0.75, and no oxide of Hf or Zr could be checked. Other temperatures are nearly unchecked, and the cold values can be much lower still, as Si₃N₄'s was at 100 K.", "at_300_k_w_per_m_k": 1.11, "along_x_y_and_z_at_300_k_w_per_m_k": [1.19, 1.08, 1.06], "by_temperature_w_per_m_k": {"100 K": 0.45, "150 K": 0.693, "200 K": 0.874, "250 K": 1.01, "300 K": 1.11, "400 K": 1.24, "500 K": 1.33, "600 K": 1.38}}, "dielectric_response": {"method": "Perturbation theory in r²SCAN+rVV10 by our DFT code, on a shifted 2×2×2 mesh, with the ions' part from the harmonic modes at Γ. One soft mode can dominate that part in a cell.", "known_error": "These weren't themselves checked against measurements. In 356 oxide cells both constants were a median 2% above those of a method in VASP, whose static constant erred by about 25% against measured oxides. That one was 1.6 to 1.8 times too high for five of nine films with much La or Zr, and only 0.4 to 0.6 of the four highest measured constants, those of Nb₂O₅, SrTa₂O₆, LaLuO₃ and a bismuth borate.", "electronic_dielectric_constant": 2.87, "static_dielectric_constant": 6.9, "mean_born_charges_e": {"Al": 2.72, "N": -2.15, "O": -1.81, "Si": 3.08}}, "run_times": ["r²SCAN+rVV10 relaxation, perturbation theory with a field and Allen–Feldman sums in our DFT code (98 atoms): 437 s on 16 vCPUs (AMD EPYC)."]}